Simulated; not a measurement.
{"film": "Ni2Si", "face": "δ-Ni₂Si(100)", "precursor": "Ni(CH2CHCH2)2", "co_reactants": ["SiH2Cl2"], "about": "A calculated cycle of thermal atomic layer deposition (ALD), in growth on one face of the film itself, so it says nothing of nucleation on another material. Its values are calculated, and use a measurement only where they say so. The precursor and the process may never have been tried, and volatility wasn't calculated. * marks an adsorbed species, (g) a gas and (s) a solid. Formulas show which atoms are joined, and no multiple bonds.", "caveat": "In rev-vdW-DF2's tests of this slab with Cl, CO and an adatom, a finer k-mesh than the energies' moved an energy of adsorption by up to 0.007 eV (0.5%), a wider cell (where the site was the same) by 0.009 eV (0.7%), and more held layers by 0.07 eV (5.0%), where the percentages are of those energies' mean size. The film is taken to be this form of the crystal, though it may grow in another, or be amorphous.", "series": ["Thermal ALD on δ-Ni₂Si(100) with SiH2Cl2, in which the metal's precursor changes", "Thermal ALD on δ-Ni₂Si(100) from Ni(CH2CHCH2)2, in which the co-reactant changes", "Thermal ALD from Ni(CH2CHCH2)2 and SiH2Cl2, in which the film or its face changes"], "conditions": "Ni(CH2CHCH2)2 at 10 Pa for 2 s, then SiH2Cl2 at 100 Pa for 10 s, each followed by 5 s in vacuum.", "method": {"slab": "The slab was cut from the crystal at rev-vdW-DF2's lattice (a = 5.016, b = 3.715, c = 7.040 Å), and is 6.9 Å thick, with its lowest 44% of atoms held and Ni outermost. In rev-vdW-DF2 it had the lowest surface energy, by only 1 to 3%, of 57 endings of 9 low-index faces that aren't polar, each in its smallest cell, at chemical potentials midway between those of the film's equilibria with its two neighbouring solids.", "dft": "Plane-wave PAW DFT in our DFT code. Each adsorbed fragment and each step was calculated alone on a slab about 11 to 14 Å wide. Learned potentials proposed poses and paths, and rev-vdW-DF2 gave the structures and the adsorbates' harmonic vibrations. r²SCAN+rVV10, optB88-vdW and RPBE are single points on those. optB88-vdW is close kin to rev-vdW-DF2, so their agreement shows little. RPBE has no dispersion, and can leave a molecule unbound on those structures, which acts as a false barrier to its landing, so its kinetics means little for bulky precursors.", "network": "The steps were listed by rule: the loss of each ligand, the scissions of small fragments, chosen transfers of H and of ligands, and the ways to volatile products. A step outside that list may be faster. A metal complex or silane that any of our cycles doses is taken only in the pose in which it lands, even where a step makes it on the face. Some have a form that is lower by 0.2 to about 2 eV, so such a step can be far too slow. A larger ligand breaks down only by the one or two routes that a rough search with the learned potential PET-MAD found easiest, and takes H in one order. That choice matters: for one Ru precursor, adding other cycles' carbon fragments cut the growth 7 to 600 times, and the precursor's own deposition thousands of times.", "rates": "Harmonic transition-state theory, on the adsorbates' own modes less a saddle's lowest, with those under 50 cm⁻¹ raised to that, and ideal gases with their full entropy. There's no tunnelling, and equivalent paths count once. Diffusion and a molecule's landing in its adsorbed state are assumed to have no barrier. An atom joins or leaves a solid, with no barrier, as a bare adatom. On a flat face a lone one usually lies well above the solid, so the last ligand may leave more easily at a real step or island. A metal atom can also do so with one of the face's O, as at a kink, and in a further run with one halogen. Either can give etching, which may or may not be real. Where DFT's layers of a compound film's own elements, or of Al or Zn, gather into islands, atoms also pass straight between those and the solids, which can speed etching as well as growth, though a step's values are a lone adatom's. Other atoms first have to leave theirs.", "simulation": "Our own mean-field rate equations, with 15 sites a nm² and nothing fitted to measurements, ran from the clean face for up to 100 cycles. Residues can go on building up for thousands, so even a growth that isn't marked as still changing may later fall, or stop. By-products never return, one with a metal, Si or B but no C or H leaves no faster than its vapour pressure in that functional allows (where it isn't also a reactant, and the calculated solids and 100 Pa of O2 can make it up; RPBE's is often many powers of ten above the others', and can give false etching), and the face keeps its structure. In a cycle, residues stay on top and block the face, and a solid that their chemical potentials favour is only noted. The precursor was also run by itself, on the steps that all its cycles on this face share, and once more with its metal's carbides, nitrides, oxides and phosphides free to grow and one atomic layer of the film within reach. Any carbon of its own can also become graphite, with no barrier, in a third such run, and in no other. In those three its own O, and its N except on a nitride, are crowded as its other fragments are. No other solid has a surface of its own, so the model can miss the growth of an oxide that ends a real window. The cycles ended sooner only where they repeated exactly, or were very slow to integrate. Any others are marked as still changing if their deposit varied by over 5% plus 0.005 atoms a nm² in the last 30, unless they swing. A swing's mean can depend on the time steps. The metal and each calculated compound of the film's two elements can grow, with no barrier to nucleation or to mixing, though a bare metal atom reaches a compound only through its pure solid, and one atomic layer of the earlier film can react in each cycle, or in the whole of a reactant's run by itself. Many windows rest on that depth. Si or B that nothing takes up stays adsorbed, so its dose limits itself by assumption. Bare foreign adatoms that are under 1e-20 a site name no solid, unless the face also holds islands of them, or bare carbon chains.", "crowding": "A fragment's binding weakens as in DFT's layers of it, or of one with the same two or more atoms other than H, and steeply beyond the densest, which a small cell can make too sharp for a large ligand. Any other, and NH3, is raised by the layer's spreading pressure times its van der Waals footprint, and if it's volatile by at most its binding. Any attraction in DFT's layers is left out, unless single atoms gather into islands. A gas with a calculated vapour pressure counts as volatile above 1e-4 Pa, a sharp switch that can itself start or stop the growth. Only this cycle's own layers lend their curves, so another cycle on this face may crowd the same fragment differently. A molecule that may lie on top of the layer takes almost no room, so one that evaporates slowly can pile up past a layer. A metal complex's saddle is raised as its reactants are, and any other by the mean of its two sides. There are no hydrogen bonds between unlike species, so NH3 and H2O are hindered too much. In 5678 of our rev-vdW-DF2 calculations of a fragment or a saddle in a layer of another, made after this rule was chosen, the mean rise was 0.52 eV, and 0.80 eV by this rule, whose mean error was 0.50 eV (77% of the rises' mean size). 40% of those layers were of O, CO, Cl or F, and 75% on pure metals. A full layer can jam, since a step's products need their whole size in it, which can give a false lack of growth. Growth can be very sensitive to those sizes: making one residue 7% smaller cut one cycle's a hundredfold, and giving fragments that differ only in H their own sizes, in place of one, moved some onsets by over 200 K, in several functionals alike. The model also assumes that H crowds only H, that bare metal atoms crowd only each other, that a co-reactant's own O, N, halogen, Si, B, Al or Zn species crowd only each other (but for O beside a halide or oxide precursor), and that all the rest crowd each other. In DFT's layers those groups do crowd each other. The assumption stands in for a real layer's defects and for reactions on top of it, so the groups' amounts can add up to more than a real face holds. One further run has a single group. Where a layer was calculated in two cells, and its lone fragment binds more strongly in the wider one than in the narrower, that gain is left out, as is any smaller repulsion."}, "checks_against_measurements": ["This model missed our pass mark against published processes (70% of each outcome right, and temperatures within 50 K, better than guessing their median and 75% in order). So did an earlier version, whose cases guided its changes. It ran at its own doses, on flat faces, and is fitted to no case, but wasn't built blind to any. Growth counted, self-limited or not, at any temperature that the paper tried, unless one foreign solid stayed favoured. The figures are rev-vdW-DF2's. Its new cases are too few for a pass. Of 6 processes that grew the metal, it grew it in 3, but all of those are just old cases with one more dose. In 6 that grew an oxide or a nitride, it grew no metal, but nothing else either. For 7 precursors, its temperatures of decomposition were a mean 219 K from the published ones (42% of the absolute temperature; +162 K with its sign), or 120 K (23%; +40 K) if their carbon can become graphite, against 85 K for guessing their median. Many of the published ones are only upper bounds, and one is disputed. On the old cases, which are no test of the changes, it grew the metal in 19 of the 24 that did (RPBE in 4, and rev-vdW-DF2 in 2 if every adsorbate crowds every other), and wrongly in 3 of the 11 that didn't. It was off by 78 K (16%; +58 K) in 18 lowest reported temperatures of growth, against 47 K for guessing, and by 267 K (50%; +255 K) in 8 of decomposition, or 126 K (24%; +37 K) with graphite, against 86 K. Temperatures outside 50 to 650 °C count as those ends, and without graphite 9 of the 15 precursors didn't decompose below 650 °C. Most of the processes that grew the metal burn the ligands of Ru, Rh or Ir, and none confirms the model's growth from a chloride, or of a silicide or an aluminide.", "Against the tabulated enthalpies of 26 whole reactions of 12 precursors (halides, carbonyls and RuO₄), for each molecule of precursor, the mean absolute error was 1.57 eV (47% of the mean size) in rev-vdW-DF2, 1.59 (47%) in r²SCAN+rVV10, 1.94 (57%) in optB88-vdW and 1.76 (52%) in RPBE. Every one was too far uphill in every method, so the methods' spread doesn't show this error. VASP repeated three of them in all but RPBE, and was a further 0.05 to 0.36 eV uphill (2% to 13% of the error). In rev-vdW-DF2, 93 differences between them of over 0.3 eV (5.1 on average) were 15% off, and 95% had the right sign. So rev-vdW-DF2 missed our pass mark (0.5 eV and 15%). For 3 that burn two precursors' ligands, the mean absolute error was 5.53 eV (8.9% of the mean size) in rev-vdW-DF2, 4.46 (7.1%) in r²SCAN+rVV10, 5.67 (9.1%) in optB88-vdW and 4.88 (7.8%) in RPBE. So rev-vdW-DF2 missed our pass mark (the same).", "Against 15 barriers of small molecules on Ru, Rh, Ir and NiAl, derived from measurements (three are those of functionals that match molecular beams, one of them RPBE), the mean absolute error was 0.41 eV (46% of the mean size) in rev-vdW-DF2, 0.50 (55%) in r²SCAN+rVV10, 0.35 (39%) in optB88-vdW and 0.16 (18%) in RPBE. On average rev-vdW-DF2 put the 7 from the gas 0.56 eV (77%) too low, the 5 splittings on the surface 0.29 eV (31%) too low and the 3 recombinations 0.28 eV (22%) too high. In rev-vdW-DF2, 29 differences between them of over 0.2 eV (0.87 on average) were 58% off, and 86% had the right sign. So rev-vdW-DF2 missed our pass mark (0.2 eV and 25%, with differences under 50% off and 85% right in sign). RPBE met it. Trends between faces are barely tested. No measured case had a halogen, a precursor or a large ligand, or was on Mo or a silicide.", "Against 9 binding energies of H, O and small molecules on Ru, Rh and Ir, derived from measurements, the mean absolute error was 0.33 eV (29% of the mean size) in rev-vdW-DF2, 0.49 (43%) in r²SCAN+rVV10, 0.33 (29%) in optB88-vdW and 0.29 (25%) in RPBE. In rev-vdW-DF2, all of them were too strong. RPBE's error is mostly that of NH₃ and two alkanes, which it binds too weakly or not at all. In rev-vdW-DF2, 7 differences between them of over 0.2 eV (0.61 on average) were 25% off, and 100% had the right sign. So rev-vdW-DF2 missed our pass mark (0.2 eV and 25%, with differences under 50% off and 85% right in sign). Trends between faces are barely tested. No measured case had a halogen, a precursor or a large ligand, or was on Mo or a compound."], "this_network": {"fragments": 58, "steps": {"with a saddle": 85, "dropped, since a fragment of theirs falls apart by itself": 1}, "layers": 13}, "how_steps_are_given": "Each functional's list is the reaction energy and the barrier (electronic, in eV), and log10 of the rate constant per second at 200, 300 and 400 °C. All are for the bare face, and count from reactants that lie apart, so crowding changes them. A rate is the constant times each reactant's coverage, and a landing's is for one site at its dose's pressure. The bonds and the prefactor are rev-vdW-DF2's, and the prefactor goes with the electronic barrier at 300 °C. The lists of fastest steps rank only scissions, chosen transfers and desorption, and not additions or most other reverse steps, which may be faster.", "cycle": {"simulation": "rev-vdW-DF2's at 125 °C", "outcome": "self-limited growth, off the film's composition, with solid SiC favoured", "its last cycle's balance for each Ni atom, to two figures, without traces but with side reactions, which an endless supply of gas can make huge": "Ni(CH2CHCH2)2(g) + 1700 SiH2Cl2(g) → 0.78 NiSi2(s) + 0.21 NiSi(s) + 3.5 SiHCl3(g) + 1.6 CH3CHCH2(g) + 0.35 CH2CCH2(g) + 1700 SiCl2(g) + 0.052 C2H4(g) + 1700 H2(g)", "doubt": "For its gases to leave at 125 °C, the model's crowding has to weaken their binding: SiCl2's by at least 1.2 eV. On a real face they may stay, or react in another way.", "route": "One closed route along that cycle's net flows, for one unit of NiSi2. Others run beside it, so its net reaction needn't be the balance.", "net": {"reaction": "Ni(CH2CHCH2)2(g) + 6 SiH2Cl2(g) → NiSi2(s) + 4 SiHCl3(g) + 2 CH3CHCH2(g) + 3 H2(g)", "electronic energy, and free energy at 200, 300 and 400 °C with each gas at 1 bar, in eV": {"rev-vdW-DF2": [-3.22, -4.11, -4.31, -4.5], "r²SCAN+rVV10": [-3.33, -4.23, -4.42, -4.62], "optB88-vdW": [-2.89, -3.79, -3.98, -4.18], "RPBE": [-2.66, -3.55, -3.75, -3.94]}, "agreement": "The functionals agree on the sign at 300 °C, where they differ by up to 0.67 eV, or 16% of its mean size.", "by_other_methods": {"about": "Enthalpy at 298 K, partly from measurement. The gases and the solid's free atoms are in each method, in Gaussians, with rev-vdW-DF2's vibrations. The atoms condense by their elements' measured enthalpies of sublimation (CRC Handbook, 2000), and a compound forms from its elements in rev-vdW-DF2. It has no spin–orbit coupling, whose lowering of a heavy atom would put deposition further downhill. No rate or simulation uses it. Against the tabulated enthalpies of 12 reductions of gaseous halides and oxides by H₂, the mean absolute error was 0.46 eV (20% of the mean size) in ωB97M-V, 0.55 (23%) in ωB97M(2) and 0.35 (15%) in CCSD(T). So ωB97M-V missed our pass mark (0.5 eV and 15%). On the 26 reactions by which the slabs' methods were checked, the mean absolute error was 0.72 eV (21% of the mean size) in ωB97M-V, 0.85 (25%) in ωB97M(2) and 0.32 (9.4%) in CCSD(T). On the 3 that burn ligands, the mean absolute error was 1.68 eV (2.7% of the mean size) in ωB97M-V, 1.68 (2.7%) in ωB97M(2) and 0.32 (2.1%) in CCSD(T) (on the 1 that gave a value). No scored case had Rh or Ir. The double hybrid ωB97M(2) can break down on Ni and Co complexes: it gives 4.0 eV for Ni(CO)4 → Ni + 4 CO, over twice CCSD(T)'s 1.9. No scored case had Co.", "enthalpy_at_25_°C_eV": {"CCSD(T)": -3.17, "ωB97M-V": -3.81, "ωB97M(2)": -2.08}}}, "doses": [{"dose": "Ni(CH2CHCH2)2", "sum": "NiSi2(s) + Ni(CH2CHCH2)2(g) → 2 NiSi(s) + CH3CHCH2(g) + CH2CHCH*", "steps": [{"step": "Ni(CH2CHCH2)2(g) → Ni(CH2CHCH2)2*", "rev-vdW-DF2": [-3.05, 0.0, 3.8, 3.8, 3.8], "r²SCAN+rVV10": [-3.36, 0.0, 3.8, 3.8, 3.8], "optB88-vdW": [-2.93, 0.0, 3.8, 3.8, 3.8], "RPBE": [-1.37, 0.0, 3.8, 3.8, 3.8]}, {"step": "Ni(CH2CHCH2)2* → Ni(CH2CHCH2)* + CH2CHCH2*", "rev-vdW-DF2": [-0.34, 0.34, 9.6, 10.2, 10.6], "r²SCAN+rVV10": [-0.39, 0.33, 9.6, 10.2, 10.7], "optB88-vdW": [-0.33, 0.35, 9.4, 10.1, 10.5], "RPBE": [-0.48, 0.32, 9.8, 10.4, 10.8], "bonds_at_the_saddle": "Ni–C 2.66 Å", "log10_prefactor": 13.1}, {"step": "Ni(CH2CHCH2)* → Ni* + CH2CHCH2*", "rev-vdW-DF2": [0.02, 0.28, 10.0, 10.5, 10.9], "r²SCAN+rVV10": [0.21, 0.4, 8.8, 9.5, 10.0], "optB88-vdW": [-0.09, 0.2, 10.9, 11.3, 11.5], "RPBE": [-0.12, 0.23, 10.6, 11.0, 11.3], "bonds_at_the_saddle": "Ni–C 2.62 Å", "log10_prefactor": 13.0}, {"step": "CH2CHCH2* → CH2CHCH* + H*", "rev-vdW-DF2": [0.63, 0.92, 4.5, 5.9, 7.0], "r²SCAN+rVV10": [0.54, 0.92, 4.5, 5.9, 7.0], "optB88-vdW": [0.7, 0.98, 3.8, 5.3, 6.5], "RPBE": [0.73, 1.1, 2.5, 4.3, 5.6], "bonds_at_the_saddle": "C–H 1.99 Å", "log10_prefactor": 14.0}, {"step": "CH2CHCH2* + H* → CH3CHCH2*", "rev-vdW-DF2": [-0.22, 0.45, 8.0, 8.8, 9.4], "r²SCAN+rVV10": [-0.21, 0.44, 8.2, 9.0, 9.6], "optB88-vdW": [-0.3, 0.48, 7.7, 8.6, 9.2], "RPBE": [-0.34, 0.48, 7.7, 8.6, 9.2], "bonds_at_the_saddle": "C–H 1.58 Å", "log10_prefactor": 12.8}, {"step": "CH3CHCH2* → CH3CHCH2(g)", "rev-vdW-DF2": [1.38, 1.38, 3.0, 5.4, 7.0], "r²SCAN+rVV10": [1.55, 1.55, 1.2, 3.9, 5.8], "optB88-vdW": [1.37, 1.37, 3.1, 5.5, 7.1], "RPBE": [0.62, 0.62, 11.1, 12.1, 12.7], "log10_prefactor": 17.5}, {"step": "Ni* → Ni(s)", "reaction_energy_eV": {"rev-vdW-DF2": -0.06, "r²SCAN+rVV10": -0.2, "optB88-vdW": -0.02, "RPBE": 0.08}}, {"step": "NiSi2(s) → NiSi(s) + Si*", "times": "2", "reaction_energy_eV": {"rev-vdW-DF2": -0.44, "r²SCAN+rVV10": -0.28, "optB88-vdW": -0.45, "RPBE": -0.49}}, {"step": "1/2 Ni(s) + Si* → 1/2 NiSi2(s)", "times": "2", "reaction_energy_eV": {"rev-vdW-DF2": -0.05, "r²SCAN+rVV10": -0.16, "optB88-vdW": -0.03, "RPBE": 0.04}}]}, {"dose": "SiH2Cl2", "sum": "2 NiSi(s) + 6 SiH2Cl2(g) + CH2CHCH* → 2 NiSi2(s) + 4 SiHCl3(g) + CH3CHCH2(g) + 3 H2(g)", "steps": [{"step": "SiH2Cl2(g) → SiH2Cl2*", "times": "6", "rev-vdW-DF2": [-1.85, 0.0, 4.9, 4.9, 4.8], "r²SCAN+rVV10": [-2.15, 0.0, 4.9, 4.9, 4.8], "optB88-vdW": [-1.72, 0.0, 4.9, 4.9, 4.8], "RPBE": [-1.02, 0.0, 4.9, 4.9, 4.8]}, {"step": "SiH2Cl2* → SiHCl2* + H*, with no saddle by assumption", "times": "6", "note": "Many starts of SiH2Cl2* fell apart as they relaxed on the learned potential PET-MAD, so the simulation lets it split and rejoin with no saddle, beside any path that has one. DFT didn't test that.", "reaction_energy_eV": {"rev-vdW-DF2": -0.21, "r²SCAN+rVV10": -0.29, "optB88-vdW": -0.08, "RPBE": -0.07}}, {"step": "SiHCl2* → SiHCl* + Cl*", "times": "2", "rev-vdW-DF2": [-0.06, 0.22, 10.5, 10.9, 11.2], "r²SCAN+rVV10": [-0.02, 0.26, 10.1, 10.5, 10.9], "optB88-vdW": [-0.06, 0.24, 10.3, 10.7, 11.0], "RPBE": [-0.05, 0.22, 10.5, 10.9, 11.2], "bonds_at_the_saddle": "Cl–Si 2.51 Å", "log10_prefactor": 12.8}, {"step": "SiHCl2* → SiCl2* + H*", "times": "4", "rev-vdW-DF2": [0.21, 0.25, 11.1, 11.5, 11.8], "r²SCAN+rVV10": [0.3, 0.3, 10.5, 11.1, 11.4], "optB88-vdW": [0.22, 0.27, 10.9, 11.3, 11.7], "RPBE": [0.19, 0.25, 11.1, 11.5, 11.9], "bonds_at_the_saddle": "Si–H 2.29 Å", "log10_prefactor": 13.7}, {"step": "SiHCl* → SiCl* + H*", "times": "2", "rev-vdW-DF2": [0.13, 0.24, 11.1, 11.5, 11.8], "r²SCAN+rVV10": [0.31, 0.31, 10.4, 11.0, 11.4], "optB88-vdW": [0.12, 0.28, 10.7, 11.2, 11.5], "RPBE": [-0.11, 0.21, 11.4, 11.8, 12.0], "bonds_at_the_saddle": "Si–H 2.22 Å", "log10_prefactor": 13.6}, {"step": "CH2CHCH* + H* → CH2CHCH2*", "rev-vdW-DF2": [-0.63, 0.29, 10.4, 11.0, 11.3], "r²SCAN+rVV10": [-0.54, 0.37, 9.5, 10.2, 10.7], "optB88-vdW": [-0.7, 0.28, 10.5, 11.0, 11.3], "RPBE": [-0.73, 0.37, 9.6, 10.3, 10.7], "bonds_at_the_saddle": "C–H 1.99 Å", "log10_prefactor": 13.5}, {"step": "CH2CHCH2* + H* → CH3CHCH2*", "values": "as above"}, {"step": "CH3CHCH2* → CH3CHCH2(g)", "values": "as above"}, {"step": "SiCl* → Cl* + Si*", "times": "2", "rev-vdW-DF2": [-0.21, 0.32, 8.9, 9.5, 9.9], "r²SCAN+rVV10": [-0.26, 0.32, 9.0, 9.6, 10.0], "optB88-vdW": [-0.17, 0.35, 8.6, 9.2, 9.7], "RPBE": [0.03, 0.52, 6.8, 7.8, 8.4], "bonds_at_the_saddle": "Si–Cl 2.28 Å", "log10_prefactor": 12.3}, {"step": "SiCl2* + Cl* → SiCl3*", "times": "4", "rev-vdW-DF2": [0.22, 0.44, 7.8, 8.7, 9.2], "r²SCAN+rVV10": [0.31, 0.43, 7.9, 8.7, 9.3], "optB88-vdW": [0.08, 0.44, 7.7, 8.6, 9.2], "RPBE": [0.03, 0.42, 8.0, 8.8, 9.3], "bonds_at_the_saddle": "Si–Cl 2.92 Å", "log10_prefactor": 12.5}, {"step": "SiCl3* + H* → SiHCl3*, with no saddle by assumption", "times": "4", "note": "Many starts of SiHCl3* fell apart as they relaxed on the learned potential PET-MAD, so the simulation lets it split and rejoin with no saddle, beside any path that has one. DFT didn't test that.", "reaction_energy_eV": {"rev-vdW-DF2": 0.25, "r²SCAN+rVV10": 0.22, "optB88-vdW": 0.24, "RPBE": 0.23}}, {"step": "SiHCl3* → SiHCl3(g)", "times": "4", "rev-vdW-DF2": [1.57, 1.57, 0.3, 3.1, 5.0], "r²SCAN+rVV10": [1.81, 1.81, -2.3, 1.0, 3.2], "optB88-vdW": [1.52, 1.52, 0.9, 3.6, 5.4], "RPBE": [0.62, 0.62, 10.4, 11.4, 12.1], "log10_prefactor": 16.9}, {"step": "NiSi(s) + Si* → NiSi2(s)", "times": "2", "reaction_energy_eV": {"rev-vdW-DF2": 0.44, "r²SCAN+rVV10": 0.28, "optB88-vdW": 0.45, "RPBE": 0.49}}, {"step": "2 H* → H2*", "times": "3", "rev-vdW-DF2": [-0.04, 0.4, 9.3, 10.1, 10.7], "r²SCAN+rVV10": [-0.05, 0.37, 9.7, 10.4, 10.9], "optB88-vdW": [-0.09, 0.4, 9.4, 10.2, 10.7], "RPBE": [-0.01, 0.47, 8.7, 9.6, 10.2], "bonds_at_the_saddle": "H–H 1.59 Å", "log10_prefactor": 13.7}, {"step": "H2* → H2(g)", "times": "3", "rev-vdW-DF2": [0.58, 0.58, 9.0, 9.9, 10.6], "r²SCAN+rVV10": [0.73, 0.73, 7.4, 8.6, 9.5], "optB88-vdW": [0.52, 0.52, 9.7, 10.5, 11.1], "RPBE": [0.37, 0.37, 11.2, 11.7, 12.1], "log10_prefactor": 15.0}]}]}, "competing_reactions": {"fastest_steps_of_each_reactant_and_ligand": {"Ni(CH2CHCH2)2*": [{"step": "Ni(CH2CHCH2)2* → Ni(CH2CHCH2)* + CH2CHCH2*", "values": "as above"}, {"step": "Ni(CH2CHCH2)2* → Ni(CH2CHCH2)(CH2CHCH)* + H*", "rev-vdW-DF2": [0.28, 0.75, 6.2, 7.4, 8.2], "r²SCAN+rVV10": [0.25, 0.75, 6.2, 7.4, 8.2], "optB88-vdW": [0.36, 0.83, 5.4, 6.7, 7.7], "RPBE": [0.33, 0.82, 5.5, 6.8, 7.7], "bonds_at_the_saddle": "C–H 1.81 Å", "log10_prefactor": 14.0}, {"step": "Ni(CH2CHCH2)2* + H* → Ni(CH2CHCH2)* + CH3CHCH2*", "rev-vdW-DF2": [-0.56, 0.81, 4.2, 5.7, 6.8], "r²SCAN+rVV10": [-0.59, 0.91, 3.2, 4.8, 6.0], "optB88-vdW": [-0.64, 0.78, 4.5, 6.0, 7.0], "RPBE": [-0.82, 0.84, 3.8, 5.4, 6.5], "bonds_at_the_saddle": "Ni–C 2.14 Å, C–H 1.65 Å", "log10_prefactor": 12.8}, {"step": "Ni(CH2CHCH2)2* → Ni(CH2CHCH2)2(g)", "rev-vdW-DF2": [3.05, 3.05, -14.1, -8.5, -4.6], "r²SCAN+rVV10": [3.36, 3.36, -17.5, -11.3, -7.0], "optB88-vdW": [2.93, 2.93, -12.8, -7.4, -3.7], "RPBE": [1.37, 1.37, 3.8, 6.3, 8.0], "log10_prefactor": 18.3}], "SiH2Cl2*": [{"step": "SiH2Cl2* → SiHCl2* + H*", "rev-vdW-DF2": [-0.21, 0.05, 12.6, 12.6, 12.7], "r²SCAN+rVV10": [-0.29, 0.08, 12.3, 12.4, 12.5], "optB88-vdW": [-0.08, 0.08, 12.3, 12.4, 12.5], "RPBE": [-0.07, 0.08, 12.3, 12.4, 12.5], "bonds_at_the_saddle": "Si–H 2.07 Å", "log10_prefactor": 13.1}, {"step": "SiH2Cl2* → SiH2Cl* + Cl*", "rev-vdW-DF2": [-0.55, 0.57, 6.9, 7.9, 8.6], "r²SCAN+rVV10": [-0.66, 0.66, 5.9, 7.1, 8.0], "optB88-vdW": [-0.45, 0.6, 6.6, 7.6, 8.4], "RPBE": [-0.37, 0.69, 5.6, 6.8, 7.7], "bonds_at_the_saddle": "Cl–Si 2.90 Å", "log10_prefactor": 12.9}, {"step": "SiH2Cl2* → SiH2Cl2(g)", "rev-vdW-DF2": [1.85, 1.85, -2.7, 0.7, 3.0], "r²SCAN+rVV10": [2.15, 2.15, -5.9, -2.0, 0.7], "optB88-vdW": [1.72, 1.72, -1.4, 1.7, 3.9], "RPBE": [1.02, 1.02, 6.1, 7.9, 9.2], "log10_prefactor": 16.9}], "CH2CHCH2*": [{"step": "CH2CHCH2* → CH2CHCH* + H*", "values": "as above"}, {"step": "CH2CHCH2* → CH2CCH2* + H*", "rev-vdW-DF2": [0.74, 1.2, 1.6, 3.5, 4.9], "r²SCAN+rVV10": [0.72, 1.16, 2.0, 3.9, 5.2], "optB88-vdW": [0.85, 1.36, -0.1, 2.1, 3.7], "RPBE": [0.84, 1.43, -0.9, 1.5, 3.1], "bonds_at_the_saddle": "C–H 1.89 Å", "log10_prefactor": 14.1}, {"step": "CH2CHCH2* → CH2CH* + CH2*", "rev-vdW-DF2": [0.84, 1.21, 0.1, 2.2, 3.8], "r²SCAN+rVV10": [0.72, 1.18, 0.4, 2.5, 4.0], "optB88-vdW": [0.83, 1.28, -0.6, 1.6, 3.3], "RPBE": [0.9, 1.32, -1.1, 1.3, 2.9], "bonds_at_the_saddle": "C–C 2.10 Å", "log10_prefactor": 12.9}]}, "the_precursor_alone": {"about": "One dose and purge of the precursor on the clean face at 400 °C, in rev-vdW-DF2's simulation.", "gases_given_off_less_taken_up_per_nm2": {"CH2CCH2(g)": 200000, "Ni(CH2CHCH2)2(g)": -170000, "CH3CHCH2(g)": 150000, "H2(g)": 25000, "C2H2(g)": 520, "C2H4(g)": 26, "CH4(g)": 13}, "left_on_each_nm2": {"Ni*": 3.9, "C2*": 3.6}, "one_of_its_routes": "Ni(CH2CHCH2)2(g) → Ni(s) + CH3CHCH2(g) + CH2CCH2(g)", "steps": [{"step": "Ni(CH2CHCH2)2(g) → Ni(CH2CHCH2)2*", "values": "as above"}, {"step": "Ni(CH2CHCH2)2* → Ni(CH2CHCH2)* + CH2CHCH2*", "values": "as above"}, {"step": "CH2CHCH2* → CH2CCH2* + H*", "values": "as above"}, {"step": "Ni(CH2CHCH2)* + H* → Ni* + CH3CHCH2*", "note": "Its top is the highest of several saddles.", "rev-vdW-DF2": [-0.2, 0.44, 8.1, 9.0, 9.6], "r²SCAN+rVV10": [0.0, 0.43, 8.3, 9.1, 9.7], "optB88-vdW": [-0.39, 0.49, 7.7, 8.6, 9.2], "RPBE": [-0.45, 0.47, 7.8, 8.7, 9.3], "bonds_at_the_saddle": "Ni–C 2.01 Å, C–H 1.52 Å", "log10_prefactor": 12.9}, {"step": "CH3CHCH2* → CH3CHCH2(g)", "values": "as above"}, {"step": "CH2CCH2* → CH2CCH2(g)", "rev-vdW-DF2": [1.75, 1.75, -0.7, 2.4, 4.6], "r²SCAN+rVV10": [1.97, 1.97, -3.0, 0.5, 2.9], "optB88-vdW": [1.63, 1.63, 0.6, 3.5, 5.5], "RPBE": [0.88, 0.88, 8.6, 10.1, 11.1], "log10_prefactor": 17.8}, {"step": "Ni* → Ni(s)", "values": "as above"}]}, "by_thermodynamics": {"about": "Each reactant's most favourable overall reaction by itself or with the film, whatever its rate, among the calculated solids and this network's gases, by rev-vdW-DF2's free energy at 300 °C.", "Ni(CH2CHCH2)2": {"reaction": "12/7 Ni2Si(s) + Ni(CH2CHCH2)2(g) → 1/7 Ni31Si12(s) + 7/2 C(s) + 5/2 CH4(g)", "electronic energy, and free energy at 200, 300 and 400 °C with each gas at 1 bar, in eV": {"rev-vdW-DF2": [-4.05, -4.83, -4.98, -5.12], "r²SCAN+rVV10": [-4.15, -4.93, -5.08, -5.22], "optB88-vdW": [-4.08, -4.86, -5.01, -5.15], "RPBE": [-3.46, -4.24, -4.39, -4.53]}, "agreement": "The functionals agree on the sign at 300 °C, where they differ by up to 0.69 eV, or 14% of its mean size."}, "SiH2Cl2": {"reaction": "1/2 Ni2Si(s) + SiH2Cl2(g) → NiSi(s) + 1/2 SiCl4(g) + H2(g)", "electronic energy, and free energy at 200, 300 and 400 °C with each gas at 1 bar, in eV": {"rev-vdW-DF2": [-0.29, -0.46, -0.48, -0.51], "r²SCAN+rVV10": [-0.25, -0.42, -0.45, -0.48], "optB88-vdW": [-0.22, -0.4, -0.42, -0.45], "RPBE": [-0.11, -0.28, -0.31, -0.34]}, "agreement": "The functionals agree on the sign at 300 °C, where they differ by up to 0.17 eV, or 41% of its mean size."}}, "decomposition_in_the_gas": {"method": "Single points in Gaussian bases in our DFT code, on PBE0-D3(BJ) structures, for the single steps that a search with the learned potential OrbMol-v2 found likeliest. Saddles have transition-state theory's rates, and bonds that break without one a ceiling, from rejoining at every collision. The rates are for 10 Pa of the vapour in 100 Pa of N2, and are forward ones alone, so less is lost where the products rejoin. Surfaces, chains and routes of several steps aren't counted, and can be far faster. Against 5 measured rates of silanes' and aluminium alkyls' eliminations at high pressure, the rates were off by a mean factor of 18.1 in ωB97M-V, 19.8 in PBE0-D3(BJ) and 86.0 in r²SCAN-D4. As free-energy barriers, in ωB97M-V, 8 differences between them of over 0.2 eV (0.68 on average) were 29% off, and 100% had the right sign. So ωB97M-V missed our pass mark (tenfold, with differences under 50% off and 85% right in sign). No transition metal's rate was checked, nor the slowing at low pressure. These rates aren't in the simulation.", "Ni(CH2CHCH2)2": {"fastest_at_400_°C": "Ni(CH2CHCH2)2 → Ni + CH2CHCH2CH2CHCH2", "doubts": ["Some of these results are doubtful; see the notes after them."], "log10 of a ceiling on the calculated channels' forward rate per second at 200, 300 and 400 °C": {"ωB97M-V": [-9.1, -4.5, -1.2], "PBE0-D3(BJ)": [-11.0, -6.0, -2.5], "r²SCAN-D4": [-18.6, -11.8, -7.0], "ωB97M(2)": [-25.7, -17.7, -12.1], "CCSD(T)": [-18.4, -12.1, -7.7]}, "notes_on_the_results": {"doubts": ["The fastest channel, Ni(CH2CHCH2)2 → Ni + CH2CHCH2CH2CHCH2, needs a change of spin, so its real rate may be lower by many powers of ten.", "ωB97M-V's energy of Ni(CH2CHCH2)2 → Ni + CH2CHCH2CH2CHCH2 is 84 kJ/mol below CCSD(T)'s 334 (both electronic), so the main value is unsure.", "The energy of Ni(CH2CHCH2)2 → Ni + CH2CHCH2CH2CHCH2 by ωB97M(2) lies 66 kJ/mol outside the other functionals' 250 to 357 (all electronic). Either side may be wrong."]}}, "SiH2Cl2": {"fastest_at_400_°C": "SiH2Cl2 → SiHCl + HCl", "log10 of the calculated channels' forward rate per second at 200, 300 and 400 °C": {"ωB97M-V": [-18.9, -13.3, -9.4], "PBE0-D3(BJ)": [-17.4, -12.1, -8.4], "r²SCAN-D4": [-18.2, -12.7, -8.9], "ωB97M(2)": [-19.7, -14.0, -10.0], "CCSD(T)": [-19.3, -13.6, -9.7]}}}}, "simulated_growth": {"about": "Simulated every 25 °C. Growth is the metal's atoms a nm² in the last cycle, and counts from 0.15. It's unlimited, as in chemical vapour deposition, if it's over 30 or if a dose of the precursor by itself still deposits over a quarter as much after 200 to 1,900 s of it, on the shared steps, which lack any traps or routes that this cycle's add. That deposit may then still be changing, by tenfold or more. What one reactant deposits otherwise is named at about that share, and etching is a net loss of the metal. Such rates assume an endless supply of gas. Self-limited growth needn't be saturated, since the cycle may clear the residues that stop a reactant by itself. A window is where growth is self-limited, the metal's share of the deposit is within 9 at.% of the film's, the precursor doesn't go on depositing with its residues, and no foreign solid is named. One is named only if it's favoured at the end of every dose (in unlimited growth, of the precursor's), among the elements and the incomplete set of compounds, nearly all binary, that were calculated. The face also has to hold over one atom a nm² of each of its foreign elements, even if only in whole ligands, so a solid may be favoured within a window too. Of several, the one that gains most for each of its atoms is named, though another may be more stable. Where the cycles swing, and no solid passes that test in all of them, one that passes it in over half of them is named. All four functionals put every checked deposition from a halide, a carbonyl or RuO4 too far uphill, by about half of its enthalpy's mean size, so a lack of growth, or etching, may be false even where they agree.", "doubt": "Any metal from the precursor by itself grows at this compound face's rates, though it would soon cover the face, so such growth may be false. As the precursor lands, a ligand already lets go of much of its hold on the metal, so its binding includes that, and its first barriers aren't those of the whole molecule. Whether a search finds such a form is partly chance, and can make similar precursors' binding differ by over 2 eV. The precursor's carbon has no sink in the model's main runs, so any that stays shuts the face, and limits the growth by assumption. A lack of deposition by the precursor alone, or a window's upper end, is therefore no sign that it's stable. In the other limit, if its carbon can also become graphite with no barrier, which may be too easy, the precursor alone first goes on depositing at 125 °C in rev-vdW-DF2. Only bare C atoms and chains become graphite, so any other fragments can jam the face, and delay that by over 100 K. In rev-vdW-DF2 at 150 to 300 °C a dose converts or removes nearly all of the main solid in the one layer within reach, so with a deeper reach it might go on.", "rev-vdW-DF2": {"outcomes": {"50 to 125 °C": "self-limited growth, off the film's composition, with solid SiC favoured", "150 to 175 °C": "self-limited growth, off the film's composition; a dose converts or removes nearly all of the main solid within reach, so the amounts may depend on that assumed depth", "200 to 300 °C": "unlimited growth, off the film's composition, with solid C favoured; a dose converts or removes nearly all of the main solid within reach, so the amounts may depend on that assumed depth", "325 to 650 °C": "unlimited growth, off the film's composition, with solid C favoured"}, "°C": [100, 150, 200, 250, 300, 350, 400], "Ni in a cycle": [3.2, 9.9, 39, 88, 580, 7600, 93000], "Si in a cycle": [6.0, 19, 76, 170, 1200, 15000, 110000], "Ni from the precursor alone, with no sink for its carbon": [0, 0.32, 1.7, 21, 460, 180000, 170000], "the same if its residues can form solids": [0, 0.43, 2.7, 23, 500, 180000, 170000], "Ni from the precursor alone, if its residues can form solids, and its carbon graphite, with no barrier": [0, 1.9, 5.6, 45, 750, 180000, 170000], "C left in broken ligands by its first dose": [8.7, 2.9, 3.9, 4.0, 5.6, 3.9, 7.3]}, "r²SCAN+rVV10": {"outcomes": {"50 °C": "self-limited growth, with solid C favoured", "75 °C": "self-limited growth, off the film's composition, with solid C favoured", "100 to 150 °C": "self-limited growth, off the film's composition, with solid SiC favoured", "175 °C": "self-limited growth, off the film's composition, with solid SiC favoured; a dose converts or removes nearly all of the main solid within reach, so the amounts may depend on that assumed depth", "200 to 325 °C": "unlimited growth, off the film's composition, with solid C favoured; a dose converts or removes nearly all of the main solid within reach, so the amounts may depend on that assumed depth", "350 to 650 °C": "unlimited growth, off the film's composition, with solid C favoured"}, "°C": [100, 150, 200, 250, 300, 350, 400], "Ni in a cycle": [5.2, 6.7, 42, 98, 410, 3000, 23000], "Si in a cycle": [9.7, 13, 84, 200, 810, 6100, 46000], "Ni from the precursor alone, with no sink for its carbon": [0.0054, 0.42, 0.83, 12, 260, 2900, 23000], "the same if its residues can form solids": [0.0053, 0.43, 0.97, 15, 280, 3200, 25000], "Ni from the precursor alone, if its residues can form solids, and its carbon graphite, with no barrier": [0, 1.8, 7.5, 56, 620, 5600, 170000], "C left in broken ligands by its first dose": [9.0, 8.6, 6.1, 5.7, 10, 8.8, 7.0]}, "optB88-vdW": {"outcomes": {"50 to 100 °C": "self-limited growth, off the film's composition, with solid SiC favoured", "125 to 175 °C": "self-limited growth, off the film's composition", "200 °C": "self-limited growth, off the film's composition; a dose converts or removes nearly all of the main solid within reach, so the amounts may depend on that assumed depth", "225 to 300 °C": "unlimited growth, off the film's composition, with solid C favoured; a dose converts or removes nearly all of the main solid within reach, so the amounts may depend on that assumed depth", "325 to 650 °C": "unlimited growth, off the film's composition, with solid C favoured"}, "°C": [100, 150, 200, 250, 300, 350, 400], "Ni in a cycle": [4.2, 5.8, 17, 68, 1400, 23000, 170000], "Si in a cycle": [4.2, 6.2, 25, 130, 1600, 24000, 170000], "Ni from the precursor alone, with no sink for its carbon": [0, 0.13, 0.018, 0.028, 950, 180000, 170000], "Ni from the precursor alone, if its residues can form solids, and its carbon graphite, with no barrier": [0, 2.5, 4.7, 73, 2000, 180000, 170000], "C left in broken ligands by its first dose": [8.6, 1.5, 2.4, 2.5, 6.8, 4.2, 6.0]}, "RPBE": {"outcomes": {"50 °C": "self-limited growth", "75 °C": "self-limited growth, off the film's composition", "100 to 250 °C": "unlimited growth, off the film's composition, with solid C favoured", "275 to 300 °C": "unlimited growth, with solid C favoured", "325 to 375 °C": "unlimited growth, off the film's composition, with solid C favoured", "400 °C": "unlimited growth, with solid C favoured", "425 to 625 °C": "unlimited growth", "650 °C": "unlimited growth, with solid C favoured"}, "°C": [100, 150, 200, 250, 300, 350, 400], "Ni in a cycle": [2.8, 3.9, 4.9, 15, 120000, 170000, 160000], "Si in a cycle": [2.7, 3.7, 4.6, 15, 59000, 41000, 82000], "Ni from the precursor alone, with no sink for its carbon": [8.0, 230, 4000, 35000, 130000, 170000, 170000], "Ni from the precursor alone, if its residues can form solids, and its carbon graphite, with no barrier": [8.0, 230, 4000, 35000, 130000, 180000, 170000], "C left in broken ligands by its first dose": [6.3, 0.59, 0.0096, 0.04, 0.19, 0.79, 0.3]}, "rev-vdW-DF2, if every adsorbate crowds every other": {"50 to 75 °C": "unlimited growth", "100 °C": "no growth of Ni2Si", "125 °C": "unlimited growth, off the film's composition", "150 to 650 °C": "unlimited growth, off the film's composition, with solid C favoured"}, "rev-vdW-DF2, if a metal atom can join or leave the film with one halogen, as at a kink": {"50 to 125 °C": "self-limited growth, off the film's composition, with solid SiC favoured", "150 to 175 °C": "self-limited growth, off the film's composition; a dose converts or removes nearly all of the main solid within reach, so the amounts may depend on that assumed depth", "200 to 300 °C": "unlimited growth, off the film's composition, with solid C favoured; a dose converts or removes nearly all of the main solid within reach, so the amounts may depend on that assumed depth", "325 to 650 °C": "unlimited growth, off the film's composition, with solid C favoured"}}, "one_simulated_cycle": {"about": "Cycle 6 of rev-vdW-DF2's simulation at 125 °C, on each nm². Only the largest amounts are given.", "doses": [{"dose": "Ni(CH2CHCH2)2", "gases_given_off_less_taken_up": {"Ni(CH2CHCH2)2(g)": -4.7, "CH3CHCH2(g)": 4.6, "CH2CCH2(g)": 1.6, "SiCl2(g)": 0.47, "SiCl3CH2CHCH2(g)": 0.15, "SiHCl3(g)": 0.035, "C2H2(g)": 0.032}, "left_after_its_purge": {"Si*": 4.3, "SiCl*": 3.9, "CH2CHCH*": 2.9, "SiCH2CHCH2*": 0.34, "CH2CHCH2*": 0.32, "C2*": 0.2}, "change_in_solids": {"NiSi(s)": 8.9, "NiSi2(s)": -4.2}}, {"dose": "SiH2Cl2", "gases_given_off_less_taken_up": {"SiH2Cl2(g)": -7900, "H2(g)": 7900, "SiCl2(g)": 7900, "SiHCl3(g)": 17, "CH3CHCH2(g)": 2.9, "C2H4(g)": 0.24, "CH4(g)": 0.046}, "left_after_its_purge": {"SiCl*": 5.4, "Si*": 4.2, "CH2CHCH2*": 0.49, "C2*": 0.17}, "change_in_solids": {"NiSi2(s)": 7.9, "NiSi(s)": -7.9}}]}, "simulated_window_up_to_400_°C": {"rev-vdW-DF2": "none", "r²SCAN+rVV10": "none", "optB88-vdW": "none", "RPBE": "50 °C", "agreement": "The functionals disagree on whether there is one.", "rev-vdW-DF2, if every adsorbate crowds every other": "none", "rev-vdW-DF2, if a metal atom can join or leave the film with one halogen, as at a kink": "none", "what the precursor's own deposition leaves of each window if its carbon can also become graphite with no barrier": {"RPBE": "50 °C"}, "self-limited growth, without the window's other conditions": {"rev-vdW-DF2": "50 to 175 °C", "r²SCAN+rVV10": "50 to 175 °C", "optB88-vdW": "50 to 200 °C", "RPBE": "50 to 75 °C"}}}